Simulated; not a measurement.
{"formula": "PbS2O3", "space_group": "Pbca", "property": "spin–orbit splittings at the band edges", "method": {"name": "r²SCAN with spin–orbit coupling", "program": "dft", "known_error": "In our tests on 11 semiconductors with no atom heavier than tellurium, r²SCAN's split-off energies were typically 5% under the measured ones (in Carrier and Wei, arXiv:cond-mat/0403409), while its gaps are usually too narrow, and its spin splittings have had only one test against measurement (Sakano et al., arXiv:1205.3005)."}, "notes": ["The bands, and so the gap, were made self-consistent with spin–orbit coupling, with no atom moved.", "The crystal has an inversion, which with time reversal keeps every level twofold, so no band's spins are split.", "Coordinates of k are in the reciprocal axes of the conventional cell.", "The remaining notes are on the crystal's structure and ground state.", "The gap in r²SCAN+rVV10 is typically 20 to 30% too narrow, by our tests.", "With spin–orbit coupling a gap in r²SCAN+rVV10 is usually too narrow, so it needn't be nearer the real one than the gap without."], "caution": "The crystal's structure or ground state is in some doubt; see the notes after the results.", "values": {"r²SCAN_gap_without_the_coupling_eV": 4.03, "r²SCAN_gap_with_the_coupling_eV": 3.41, "valence_top_at": "near k = (0, 0.5, 0.17)", "conduction_bottom_at": "Γ", "valence_spin_splitting_meV": 0, "valence_spin_splitting_coefficient_α_eV_Å": 0, "conduction_spin_splitting_meV": 0, "conduction_spin_splitting_coefficient_α_eV_Å": 0}, "structure": {"cell": {"a": 6.865, "b": 16.061, "c": 7.136}, "sites": [["Pb", "8c", 0.1592, 0.1203, 0.0199], ["S", "8c", 0.1641, 0.1047, 0.4977], ["S", "8c", 0.2014, 0.7071, 0.3863], ["O", "8c", 0.0355, 0.0698, 0.3518], ["O", "8c", 0.0497, 0.1288, 0.663], ["O", "8c", 0.1768, 0.5462, 0.5446]], "relaxed_in": "r²SCAN+rVV10", "starting_structure": "a calculated one from the Materials Project"}, "ground_state": {"method": "r²SCAN+rVV10", "program": "dft", "energy_above_hull_meV_per_atom": 81, "magnetic_order": "none"}, "notes_on_the_results": {"notes": ["Without the coupling, neither edge is a threefold level that lies clear of the other bands, so no split-off energy is given.", "The remaining notes are on the crystal's structure and ground state.", "The ground state's band edges weren't searched for again with spin–orbit coupling, so its gap with that may be too wide."]}, "run_times": {"this_property": ["r²SCAN single point (48 atoms, 18 k-points): 32 s on 4 vCPUs (Intel Xeon Platinum 8488C).", "r²SCAN single point (48 atoms, 60 k-points): 18 s on 16 vCPUs (AMD EPYC).", "r²SCAN single point with band energies, 2 runs (48 atoms, 18 k-points): 19 s (bands at 38 k-points) and 22 s (bands at 37 k-points) on 16 vCPUs (AMD EPYC).", "r²SCAN single point with band energies (48 atoms, 18 k-points, bands at 10 k-points): 45 s on 4 vCPUs (Intel Xeon Platinum 8488C).", "r²SCAN+SOC single point with band energies (48 atoms, 18 k-points, with a search for the band edges over many further k-points): 68 s on 16 vCPUs (AMD EPYC).", "Together these used 39 vCPU-minutes."]}}